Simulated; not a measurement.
{"formula": "Sr8CaCu4Re3O24", "space_group": "Pm-3m", "property": "band gap", "method": {"name": "HSE06, without phonons or spin–orbit coupling", "program": "dft", "known_error": "In our tests on nine magnetic oxides of copper, HSE06's gap was always wider than the measured one, by 1.4 eV on average."}, "notes": ["Whether the gap is direct is left open, since the calculated cell is nearly 4 copies of a smaller one, whose bands it folds together.", "HSE06 can hold up moments and open a false gap in a compound of more than divalent copper that is really a metal.", "HSE06 with spin–orbit coupling isn't set up here for magnets.", "Spin–orbit coupling, which is left out, may change this gap.", "The remaining notes are on the crystal's structure and ground state.", "r²SCAN can choose the wrong magnetic order, or give one to a crystal that really has none."], "structure": {"cell": {"a": 7.982}, "sites": [["Sr", "8g", 0.2687, 0.2687, 0.2687], ["Ca", "1a", 0, 0, 0], ["Cu", "1b", 0.5, 0.5, 0.5], ["Cu", "3c", 0, 0.5, 0.5], ["Re", "3d", 0.5, 0, 0], ["O", "6e", 0.2704, 0, 0], ["O", "6f", 0.2455, 0.5, 0.5], ["O", "12h", 0.2355, 0.5, 0]], "relaxed_in": "r²SCAN", "starting_structure": "a measured one from the Crystallography Open Database"}, "values": {"band_gap_eV": 2.11, "gap_type": null, "least_direct_gap_eV": null, "band_gap_with_spin_orbit_eV": null, "sizes_of_the_largest_moments_within_atomic_spheres_μB": {"Cu": 0.99}}, "ground_state": {"method": "r²SCAN", "program": "dft", "energy_above_hull_meV_per_atom": 63, "band_gap_eV": 0.06, "band_gap_with_spin_orbit_eV": 0.0, "magnetic_order": "ferrimagnetic"}, "run_times": {"this_property": ["HSE06 single point with band energies, 2 runs (40 atoms, 3×3×3 k-mesh, spin-polarised): 59 s (bands at 3 k-points) and 69 s (bands at 5 k-points) on 32 vCPUs (AMD EPYC)."]}}